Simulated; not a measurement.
{"formula": "LaCuIn6", "space_group": "P4/mmm", "property": "orbital make-up of the electronic states", "method": {"name": "r²SCAN, with Löwdin's projections of the states", "program": "our DFT code", "known_error": "In our tests on 61 crystals, our DFT code and VASP agreed within 0.05 eV on a centre and 1 point on a share nine times in ten, but another choice of orbitals often changes a share by 10 to 60% of itself, and typically moves a centre by 0.1 eV, or by 0.3 for an early metal's d and 0.7 for a metal's p."}, "notes": ["Our DFT code projects the states on free atoms' orbitals, made orthogonal by Löwdin's method, and our own script averages over energy, so counts and shares are approximate.", "A shell's centre is the mean energy of the middle 80% of its filled states, over all its element's atoms, and its marks are the means around their 10% and 90% points. Its count includes its share of the bonds, so a formally empty shell has one too.", "Energies are from the Fermi level, and states are counted down to −12 eV, or −17 for La 5d, In 5s and In 5p. A shell may have gaps between its marks, so its centre is a mean and needn't be a level. Weight in a distant band can pull a mark far out, and the centre too.", "Densities of states are of both spins, and are converged to about 5%, except beside narrow peaks and in dips. Those at the Fermi level are averaged over about 0.1 eV, so beside a steep edge they take in its tail.", "The rest of the states lies in shells that aren't named, such as most elements' outer s, or in no orbital, as between the atoms. Most metals' empty p shells aren't projected on, so their neighbours' counts and shares take in part of that weight.", "The d shell of La is wide enough to take in part of the neighbours' states, so its weight in the filled states and at the Fermi level can be too high.", "The f shell of La is empty in the free atom, so its count is mixed in from other states, and its weight in the filled states and at the Fermi level depends much on the projection.", "These states are calculated without spin–orbit coupling, which would split In 5p."], "structure": {"cell": {"a": 4.799, "c": 8.729}, "sites": [["La", "1a", 0, 0, 0], ["Cu", "1b", 0, 0, 0.5], ["In", "2h", 0.5, 0.5, 0.1537], ["In", "4i", 0, 0.5, 0.3348]], "relaxed_in": "r²SCAN", "starting_structure": "a calculated one from the Alexandria database"}, "values": {"filled_shells": {"La 5d": {"electrons_per_atom": 2.0, "centre_eV": -2.25, "lower_mark_eV": -6.5, "upper_mark_eV": -0.5}, "La 4f": {"electrons_per_atom": 0.2, "centre_eV": -1.03, "lower_mark_eV": -3.6, "upper_mark_eV": -0.1}, "Cu 3d": {"electrons_per_atom": 9.7, "centre_eV": -3.49, "lower_mark_eV": -4.1, "upper_mark_eV": -2.8}, "In 5s": {"electrons_per_atom": 1.1, "centre_eV": -6.23, "lower_mark_eV": -9.2, "upper_mark_eV": -2.1}, "In 5p": {"electrons_per_atom": 2.1, "centre_eV": -3.5, "lower_mark_eV": -7.7, "upper_mark_eV": -1.0}}, "states_at_the_fermi_level_per_eV_per_atom": 0.29, "mean_states_per_eV_per_atom_in_ranges_from_the_fermi_level": {"−1.5 to 0 eV": 0.33, "−0.3 to 0 eV": 0.3, "0 to 0.3 eV": 0.23, "0 to 1.5 eV": 1.55}, "shares_at_the_fermi_level_percent": {"In 5p": 49, "La 5d": 18, "In 5s": 17, "La 4f": 10, "Cu 3d": 2, "the rest": 5}, "states_at_the_fermi_level_per_eV_per_atom_of_its_element": {"La 5d": 0.4, "La 4f": 0.22, "Cu 3d": 0.035, "In 5s": 0.063, "In 5p": 0.19}}, "ground_state": {"method": "r²SCAN", "program": "our DFT code", "energy_above_hull_meV_per_atom": 65, "magnetic_order": "none"}, "notes_on_the_results": {"notes": ["Within 1.5 eV of the Fermi level the density of states, per eV and atom and averaged over about 0.1 eV, is highest (4.96) at +1.25 eV. It stays above half of that from +1.07 to +1.43 eV. Within 1.5 eV of the Fermi level it is lowest (0.20) at +0.10 eV."]}, "run_times": {"this_property": ["Our DFT code, r²SCAN single point with density of states (8 atoms, 256 k-points, 1,568-point k-mesh for the density of states): 19 s on 16 vCPUs (Intel Xeon)."]}}